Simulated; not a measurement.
{"formula": "ReBr4", "space_group": "C2/m", "property": "electric field gradients and quadrupole couplings", "method": {"name": "r²SCAN+rVV10", "program": "dft", "known_error": "In our tests on 74 crystals, none a known magnet or with a U, 83 quadrupole couplings lay typically 10% from the measured ones, but small ones can be far off, and in four salts with nearly degenerate d orbitals Fe's Mössbauer splittings were mostly 1.6 to 3 times too large."}, "notes": ["The gradients are for atoms at rest. Vzz is the tensor's principal value of largest size. A coupling is the size of eQVzz/h, for the isotope's tabulated quadrupole moment Q (Stone, IAEA, INDC(NDS)-0833, 2021). A site's number counts its element's sites in the structure's order. The gradients are calculated with harder PAW data than usual, which can change the gradients at elements other than Re by about a tenth.", "Spin–orbit coupling is left out, which can move the gradients at and beside Re. In our tests it moved some heavy elements' by next to nothing, and Bi's in Bi₂Se₃ by over half.", "The gradients are those of the magnetic state, whose order, uneven filling of the orbitals or slight distortion can give a site a gradient or an asymmetry that the structure's symmetry forbids. Where it makes a site's atoms differ, the largest is given. An NQR line leaves out the hyperfine field of that order, which would split it.", "The remaining notes are on the crystal's structure and ground state.", "Without a U, the gap in r²SCAN+rVV10 of a compound with moments on an open d shell can be several times too narrow.", "With spin–orbit coupling a gap in r²SCAN+rVV10 is usually too narrow, so it needn't be nearer the real one than the gap without.", "The magnetic orders were compared without spin–orbit coupling, which is strong on Re, and can change which is lowest.", "r²SCAN+rVV10 can choose the wrong magnetic order, or give one to a crystal that really has none."], "caution": "The crystal's structure or ground state is in some doubt; see the notes after the results.", "structure": {"cell": {"a": 12.274, "b": 6.754, "c": 8.474, "beta": 130.45}, "sites": [["Re", "4g", 0, 0.2046, 0], ["Br", "4i", 0.2191, 0, 0.186], ["Br", "4i", 0.3189, 0, 0.845], ["Br", "8j", 0.0221, 0.2373, 0.3079]], "relaxed_in": "r²SCAN+rVV10", "starting_structure": "a calculated one, made by putting other elements into a structure from the Materials Project or the Crystallography Open Database and relaxing it with the learned potential PET-OMat"}, "values": {"sites": {"Re": {"Vzz_1e21_V_per_m2": -29.3, "asymmetry": 0.35, "Vzz_axis": "towards a neighbouring Br", "isotope": "187Re", "quadrupole_coupling_size_MHz": 1375, "highest_NQR_line_MHz": 403}, "Br1": {"Vzz_1e21_V_per_m2": -47.3, "asymmetry": 0.11, "isotope": "79Br", "quadrupole_coupling_size_MHz": 353, "highest_NQR_line_MHz": 177}, "Br2": {"Vzz_1e21_V_per_m2": -45.0, "asymmetry": 0.4, "isotope": "79Br", "quadrupole_coupling_size_MHz": 336, "highest_NQR_line_MHz": 172}, "Br3": {"Vzz_1e21_V_per_m2": 29.6, "asymmetry": 0.1, "isotope": "79Br", "quadrupole_coupling_size_MHz": 221, "highest_NQR_line_MHz": 111}}}, "ground_state": {"method": "r²SCAN+rVV10", "program": "dft", "energy_above_hull_meV_per_atom": 14, "magnetic_order": "antiferromagnetic"}, "notes_on_the_results": {"notes": ["By Löwdin's projections, Re's d orbitals hold 5.62 electrons, and dxy + dx²−y² − (dxz + dyz)/2 − dz² is −0.17, with z along the axis of Vzz. These counts move charge from anions to cations, so they compare only between sites with like neighbours, and to about 0.03 electron. A positive imbalance makes Vzz more positive, but uneven p orbitals, which aren't counted, often outweigh it.", "The remaining notes are on the crystal's structure and ground state.", "The crystal lies 14 meV per atom above another structure of this formula, one built by analogy with a form of ReCl₄, in space group P2/c."]}, "run_times": {"this_property": ["r²SCAN+rVV10 single point with electric field gradients (10 atoms, 192 k-points, spin-polarised, 800 eV cutoff): 4.7 min on 16 vCPUs (Intel Xeon).", "r²SCAN+rVV10 single point (10 atoms, 192 k-points, spin-polarised): 1.8 min on 16 vCPUs (Intel Xeon).", "Together these used 1.7 vCPU-hours."]}}